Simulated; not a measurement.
{"formula": "C5H4Cl2Cu3N3", "space_group": "P2_1/m", "property": "electric field gradients and quadrupole couplings", "method": {"name": "r²SCAN+rVV10", "program": "dft", "known_error": "In our tests on 74 crystals, 83 quadrupole couplings of various elements lay typically 10% from the measured ones, and within 25% four times in five, though small ones can be far off."}, "notes": ["The gradients are for atoms at rest. Vzz is the tensor's principal value of largest size. A coupling is the size of eQVzz/h, for the isotope's tabulated quadrupole moment Q (Stone, IAEA, INDC(NDS)-0833, 2021). A site's number counts its element's sites in the structure's order.", "Our tests had no ²H, and no ¹⁴N in a molecule. Where water or a CH₃, NH₃ or NH₄ group turns, a measured coupling is an average, and can be far smaller.", "The remaining notes are on the crystal's structure and ground state.", "r²SCAN binds monovalent Cu in halides too weakly against divalent Cu and the metal, by 0.3 to 0.5 eV for each Cu atom in our tests against measurement. So it makes the real CuCl, CuBr and CuI unstable, and halides with less Cu too stable.", "r²SCAN+rVV10 puts Cu's and Ag's filled d levels too high, so such a compound's gap is typically 0.6 to 1.1 eV too narrow, and can close."], "caution": "Some of these results are doubtful; see the notes after them.", "values": {"sites": {"Cu1": {"Vzz_1e21_V_per_m2": 11.4, "asymmetry": 0.51, "Vzz_axis": "at 84° to its shortest bond (to N)", "isotope": "63Cu", "quadrupole_coupling_size_MHz": 60.6, "highest_NQR_line_MHz": 31.6}, "Cu2": {"Vzz_1e21_V_per_m2": -4.57, "asymmetry": 0.37, "Vzz_axis": "at 41° to its shortest bond (to C)", "isotope": "63Cu", "quadrupole_coupling_size_MHz": 24.3, "highest_NQR_line_MHz": 12.4}, "C1": {"Vzz_1e21_V_per_m2": -4.52, "asymmetry": 0.35}, "C2": {"Vzz_1e21_V_per_m2": 3.02, "asymmetry": 0.84}, "C3": {"Vzz_1e21_V_per_m2": 3.23, "asymmetry": 0.87}, "N1": {"Vzz_1e21_V_per_m2": -4.56, "asymmetry": 0.0, "isotope": "14N", "quadrupole_coupling_size_MHz": 2.25, "highest_NQR_line_MHz": 1.69}, "N2": {"Vzz_1e21_V_per_m2": -7.73, "asymmetry": 0.46, "isotope": "14N", "quadrupole_coupling_size_MHz": 3.82, "highest_NQR_line_MHz": 3.3}, "H1": {"Vzz_1e21_V_per_m2": 2.77, "asymmetry": 0.06, "isotope": "2H", "quadrupole_coupling_size_MHz": 0.192, "highest_NQR_line_MHz": 0.147}, "H2": {"Vzz_1e21_V_per_m2": 2.72, "asymmetry": 0.07, "isotope": "2H", "quadrupole_coupling_size_MHz": 0.188, "highest_NQR_line_MHz": 0.144}, "Cl": {"Vzz_1e21_V_per_m2": 4.21, "asymmetry": 0.26, "isotope": "35Cl", "quadrupole_coupling_size_MHz": 8.32, "highest_NQR_line_MHz": 4.21}}}, "structure": {"cell": {"a": 3.521, "b": 16.795, "c": 6.963, "beta": 90.99}, "sites": [["Cu", "2e", 0.108, 0.25, 0.372], ["Cu", "4f", 0.4373, 0.1767, 0.758], ["C", "2e", 0.3449, 0.25, 0.9609], ["C", "4f", 0.3812, 0.0024, 0.8171], ["C", "4f", 0.4187, 0.5693, 0.9138], ["N", "2e", 0.2825, 0.25, 0.1271], ["N", "4f", 0.4615, 0.072, 0.9027], ["H", "4f", 0.2836, 0.0042, 0.6686], ["H", "4f", 0.355, 0.6254, 0.8435], ["Cl", "4f", 0.0923, 0.6422, 0.4621]], "relaxed_in": "r²SCAN+rVV10", "starting_structure": "a measured one from the Crystallography Open Database"}, "ground_state": {"method": "r²SCAN+rVV10", "program": "dft", "energy_above_hull_meV_per_atom": 220, "magnetic_order": "none"}, "notes_on_the_results": {"notes": ["By Löwdin's projections, Cu1's d orbitals hold 9.76 electrons, and dxy + dx²−y² − (dxz + dyz)/2 − dz² is −0.04, with z along the axis of Vzz; Cu2's d orbitals hold 9.71 electrons, and dxy + dx²−y² − (dxz + dyz)/2 − dz² is +0.05, with z along the axis of Vzz. These counts move charge from anions to cations, so they compare only between sites with like neighbours, and to about 0.03 electron. A positive imbalance makes Vzz more positive, but uneven p orbitals, which aren't counted, often outweigh it.", "Where the asymmetry is near 1, Vzz's sign and axis say little.", "The remaining notes are on the crystal's structure and ground state.", "Its volume ends 5% smaller than in the measured structure from which it began."]}, "run_times": {"this_property": ["r²SCAN+rVV10 single point with electric field gradients (34 atoms, 108 k-points): 23 s on 16 vCPUs (AMD EPYC).", "r²SCAN+rVV10 single point (34 atoms, 108 k-points): 28 s on 16 vCPUs (AMD EPYC).", "Together these used 14 vCPU-minutes."]}}